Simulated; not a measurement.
{"formula": "VCrB4", "space_group": "P6/mmm", "property": "magnetic ordering temperature, exchange couplings and magnons", "method": {"name": "r²SCAN linear response, with a classical Monte Carlo", "program": "The DFT code and UppASD 6.0.2"}, "notes": ["The spins are turned slightly, with all the electrons free to relax, and the energy is mapped on E = −Σ J e·e over pairs of unit vectors, so a positive J favours parallel spins.", "The Curie–Weiss temperature is much rougher than an ordering temperature, and can have the wrong sign where couplings compete.", "A coupling's neighbours are the number of such pairs that an atom of its first site has, on average.", "The remaining notes are on the crystal's structure and ground state.", "r²SCAN can give a metal moments that are too large, or that the real one lacks, and can choose the wrong order."], "caution": "Some of these results are doubtful; see the notes after them.", "values": {"neel_temperature_K": 378, "mean_field_temperature_K": 811, "curie_weiss_temperature_K": 724, "model_keeps_the_order": true, "magnon_bandwidth_meV": 293, "mean_spins_with_what_they_induce_μB": {"Cr": 2.46}, "chief_couplings": [{"pair": "Cr–Cr", "distance_Å": 2.98, "neighbours": 6, "spins": "parallel", "J_meV": 39.5}, {"pair": "Cr–Cr", "distance_Å": 5.16, "neighbours": 6, "spins": "parallel", "J_meV": 3.1}, {"pair": "Cr–Cr", "distance_Å": 5.96, "neighbours": 6, "spins": "parallel", "J_meV": -9.5}, {"pair": "Cr–Cr", "distance_Å": 6.82, "neighbours": 12, "spins": "opposed", "J_meV": -1.5}, {"pair": "Cr–Cr", "distance_Å": 8.01, "neighbours": 12, "spins": "opposed", "J_meV": -1.5}, {"pair": "Cr–Cr", "distance_Å": 8.55, "neighbours": 12, "spins": "opposed", "J_meV": 2.1}]}, "structure": {"cell": {"a": 2.981, "c": 6.129}, "sites": [["V", "1a", 0, 0, 0], ["Cr", "1b", 0, 0, 0.5], ["B", "4h", "1/3", "2/3", 0.2496]], "relaxed_in": "r²SCAN", "starting_structure": "a calculated one from the Materials Project"}, "ground_state": {"method": "r²SCAN", "program": "dft", "energy_above_hull_meV_per_atom": 0, "magnetic_order": "antiferromagnetic"}, "notes_on_the_results": {"notes": ["In this calculation it is a metal.", "All of one atom's couplings add up to: Cr +210 meV. In such a sum each counts as positive where it favours this order. The model fades them out between 12 and 24 Å, and each sum is of the faded ones, though the chief couplings are given whole. In the model, parallel spins lie 11 meV per spin above this order, with the structure held.", "This order isn't quite stable in the model, but cooling it in UppASD finds nothing that is lower by a thousandth of its energy. But the DFT code, with all the couplings that its k-mesh gives and none faded out, warned that the order is unstable. So it is doubtful that the order holds, though the model keeps it.", "In one direction its order has next to no stiffness, since its layers or chains are hardly coupled or since couplings cancel, and a lone layer or chain of such spins never quite orders. So the Monte Carlo's figure is only an estimate: the temperature at which the order spreads across the finite sample that was simulated, or across one of its layers. Whether and where the real crystal orders would depend on its anisotropy and on quantum fluctuations, which are left out. Couplings that oppose this order cancel 36% of those that favour it. The Monte Carlo's figure is sensitive to errors in that share.", "The magnons are from linear spin-wave theory without anisotropy, and long waves travel at 7.8 km/s in the fastest direction. The long waves' speed in the slowest direction couldn't be settled. But the long waves depend too much on distant couplings for that to be given as a value. The higher magnons would be broadened by the electrons' spin flips.", "The response is on a k-mesh of 1,156 points, with a smearing of 0.1 eV.", "A metal's distant couplings converge slowly. In our test on 142 metals of up to 16 atoms, by the force theorem, a k-mesh 1.5 times as fine, with the couplings faded out by 36 Å, changed the mean-field temperature by a median 1%. It changed those stiffnesses and magnon speeds that we would give as values by a median 3%, and one in ten by over 14%, and it reversed the order's stability against small turns in 9 of the metals."]}, "run_times": {"this_property": ["r²SCAN single point (12 atoms, 243 k-points, spin-polarised, light settings): 9 s on 4 vCPUs (Intel Xeon).", "r²SCAN single point with exchange couplings (12 atoms, 1,156 k-points, spin-polarised): 15 min on 4 vCPUs (Intel Xeon).", "UppASD, classical Heisenberg Monte Carlo temperature scan with the model's ground state and spin waves (2 spins and 1,170 couplings per cell, supercells of some thousands of spins): 8.5 min on 4 vCPUs (AMD EPYC).", "Together these used 95 vCPU-minutes."]}}